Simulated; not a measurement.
{"formula": "Pt5Ag4", "space_group": "I4/mmm", "property": "plasma frequency and Fermi velocity", "method": {"name": "r²SCAN", "program": "The DFT code and BoltzTraP2 26.3.1", "known_error": "In our tests on 28 metals, its plasma frequencies missed the measured ones by 13% in the median and were mostly too high, most of all in the magnets Fe and FeSn, at 1.7 and 2.6 times the measured."}, "notes": ["BoltzTraP2 interpolated the bands from 150 irreducible k-points. The sums over the Fermi surface are at 300 K, without spin–orbit coupling. The plasma frequency is Drude's, unscreened. All electrons are taken to have one mean free path λ, which isn't calculated. Correlations that make electrons heavier are left out."], "structure": {"cell": {"a": 8.555, "c": 3.928}, "sites": [["Pt", "2a", 0, 0, 0], ["Pt", "8h", 0.3344, 0.3344, 0], ["Ag", "8i", 0.3322, 0, 0]], "relaxed_in": "r²SCAN", "starting_structure": "a calculated one from the Alexandria database"}, "values": {"plasma_frequency_eV": 4.98, "rms_fermi_velocity_1e5_m_per_s": 6.0, "resistivity_times_mean_free_path_1e-16_ohm_m2": 12.5, "lowest_plasma_frequency_eV": 4.65, "highest_plasma_frequency_eV": 5.59, "resistivity_times_mean_free_path_along_best_axis_1e-16_ohm_m2": 10.6, "resistivity_times_mean_free_path_along_worst_axis_1e-16_ohm_m2": 13.8}, "ground_state": {"method": "r²SCAN", "program": "dft", "energy_above_hull_meV_per_atom": 73, "magnetic_order": "none"}, "notes_on_the_results": {"notes": ["The plasma frequency is 4.65 eV in the ab plane and 5.59 along c, with a root mean square of 4.98. On their own k-mesh, these sums have 0.42 states per eV and atom at the Fermi level.", "The resistivity times λ is 13.8 × 10⁻¹⁶ Ω m² in the ab plane and 10.6 along c, with a harmonic mean of 12.5.", "The remaining notes are on the crystal's structure and ground state.", "Spin–orbit coupling takes the ground state's density of states at the Fermi level from 0.44 to 0.55 per eV per atom."]}, "run_times": {"this_property": ["r²SCAN single point with band energies (9 atoms, 320 k-points, bands at 78 k-points): 22 s on 4 vCPUs (Intel Xeon).", "r²SCAN single point with band energies, 2 runs (9 atoms, 320 k-points): 13 s (bands at 150 k-points) and 29 s (bands at 320 k-points) on 16 vCPUs (Intel Xeon).", "BoltzTraP2, band interpolation and Boltzmann transport, 2 runs (9 atoms, 7 bands): 13 s (78 irreducible k-points) and 14 s (150 irreducible k-points) on 4 vCPUs (AMD EPYC).", "Together these used 14 vCPU-minutes."]}}